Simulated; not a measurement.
{"formula": "C16H20FeN14S2", "space_group": "P-1", "property": "Mössbauer parameters", "of": {"nucleus": "57Fe"}, "method": {"name": "r²SCAN+rVV10", "program": "dft", "known_error": "In our tests its isomer shifts missed 37 measured ones by 0.07 mm/s on average, and its splittings were typically a quarter off, but far more in FeSi, FeP and FeSe and where d orbitals are nearly degenerate."}, "notes": ["The parameters are for atoms at rest. Velocities are for the γ ray of 14.41 keV. The splitting has the sign of eQVzz, for the excited level's tabulated quadrupole moment Q of +160 mb (Stone, IAEA, INDC(NDS)-0833, 2021).", "The isomer shift is against α-iron, at room temperature, from the density at the nucleus by a straight line that is fitted to the measured shifts of 37 sites.", "The remaining notes are on the crystal's structure and ground state.", "The gap in r²SCAN+rVV10 is typically 20 to 30% too narrow, by our tests."], "caution": "The crystal's structure or ground state is in some doubt; see the notes after the results.", "values": {"sites": {"Fe": {"isomer_shift_mm_per_s": 0.4, "quadrupole_splitting_mm_per_s": -0.32, "Vzz_1e21_V_per_m2": -1.9, "asymmetry": 0.27, "Vzz_axis": "towards a neighbouring N"}}}, "structure": {"cell": {"a": 7.714, "b": 8.412, "c": 9.504, "alpha": 76.1, "beta": 70.48, "gamma": 63.5}, "sites": [["Fe", "1a", 0, 0, 0], ["C", "2i", 0.1286, 0.31, 0.8893], ["C", "2i", 0.1574, 0.0232, 0.248], ["C", "2i", 0.1744, 0.1722, 0.7118], ["C", "2i", 0.2258, 0.5021, 0.4166], ["C", "2i", 0.3252, 0.6871, 0.8453], ["C", "2i", 0.3519, 0.3393, 0.5037], ["C", "2i", 0.354, 0.5569, 0.2701], ["C", "2i", 0.4479, 0.7889, 0.9538], ["N", "2i", 0.0831, 0.0327, 0.1547], ["N", "2i", 0.0997, 0.1746, 0.86], ["N", "2i", 0.2144, 0.391, 0.7681], ["N", "2i", 0.2426, 0.3013, 0.6563], ["N", "2i", 0.2717, 0.8144, 0.9305], ["N", "2i", 0.3962, 0.3464, 0.1103], ["N", "2i", 0.4774, 0.4095, 0.1786], ["H", "2i", 0.0915, 0.3448, 1.0008], ["H", "2i", 0.1173, 0.4712, 0.391], ["H", "2i", 0.1443, 0.6164, 0.4826], ["H", "2i", 0.1775, 0.0834, 0.6449], ["H", "2i", 0.2289, 0.6605, 0.8025], ["H", "2i", 0.2584, 0.6653, 0.2055], ["H", "2i", 0.4078, 0.2204, 0.4473], ["H", "2i", 0.4568, 0.6017, 0.288], ["H", "2i", 0.4817, 0.3539, 0.5122], ["H", "2i", 0.4587, 0.8694, 0.0206], ["S", "2i", 0.2678, 1.0018, 0.3738]], "relaxed_in": "r²SCAN+rVV10", "starting_structure": "a measured one from the Crystallography Open Database"}, "ground_state": {"method": "r²SCAN+rVV10", "program": "dft", "energy_above_hull_meV_per_atom": 214, "magnetic_order": "none"}, "notes_on_the_results": {"notes": ["By Löwdin's projections, Fe's d orbitals hold 6.62 electrons, and dxy + dx²−y² − (dxz + dyz)/2 − dz² is −0.02, with z along the axis of Vzz. These counts move charge from anions to cations, so they compare only between sites with like neighbours, and to about 0.03 electron. A positive imbalance makes Vzz more positive, but uneven p orbitals, which aren't counted, often outweigh it.", "The remaining notes are on the crystal's structure and ground state.", "Its volume ends 9% smaller than in the measured structure from which it began. The calculation leaves out thermal and zero-point expansion.", "An atom of Fe has a shortest bond of 1.91 Å, against 2.11 in the starting structure. So it may have ended in a lower spin state than the real crystal's, and then the structure, moments and gap aren't the real one's."]}, "run_times": {"this_property": ["r²SCAN+rVV10 single point with electric field gradients (53 atoms, 80 k-points): 28 s on 16 vCPUs (AMD EPYC).", "r²SCAN+rVV10 single point (53 atoms, 80 k-points): 39 s on 16 vCPUs (AMD EPYC).", "Together these used 18 vCPU-minutes."]}}